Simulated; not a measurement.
{"formula": "CrFeGaC", "space_group": "P-3m1", "property": "electric field gradients and quadrupole couplings", "method": {"name": "r²SCAN", "program": "dft", "known_error": "In our tests on 74 crystals, none a known magnet or with a U, 83 quadrupole couplings lay typically 10% from the measured ones, but small ones can be far off, and in four salts with nearly degenerate d orbitals Fe's Mössbauer splittings were mostly 1.6 to 3 times too large."}, "notes": ["The gradients are for atoms at rest. Vzz is the tensor's principal value of largest size. A coupling is the size of eQVzz/h, for the isotope's tabulated quadrupole moment Q (Stone, IAEA, INDC(NDS)-0833, 2021). A site's number counts its element's sites in the structure's order.", "The gradients are those of the magnetic state, whose order, uneven filling of the orbitals or slight distortion can give a site a gradient or an asymmetry that the structure's symmetry forbids. Where it makes a site's atoms differ, the largest is given. An NQR line leaves out the hyperfine field of that order, which would split it.", "The remaining notes are on the crystal's structure and ground state.", "r²SCAN puts the magnetic metals Cr, Fe and Co too low in energy beside many of their compounds, so one that has been made can seem unstable, most of all where that element is among its competing phases.", "r²SCAN can give a metal moments that are too large, or that the real one lacks, and can choose the wrong order."], "caution": "Some of these results are doubtful; see the notes after them.", "values": {"sites": {"Cr": {"Vzz_1e21_V_per_m2": 1.3, "asymmetry": 0.0, "isotope": "53Cr", "quadrupole_coupling_size_MHz": 4.73, "highest_NQR_line_MHz": 2.36}, "Fe": {"Vzz_1e21_V_per_m2": -5.19, "asymmetry": 0.0}, "Ga": {"Vzz_1e21_V_per_m2": -11.9, "asymmetry": 0.0, "Vzz_axis": "along c", "isotope": "69Ga", "quadrupole_coupling_size_MHz": 49.1, "highest_NQR_line_MHz": 24.5}, "C1": {"Vzz_1e21_V_per_m2": 0.2, "asymmetry": 0.0}, "C2": {"Vzz_1e21_V_per_m2": 0.77, "asymmetry": 0.0}}}, "structure": {"cell": {"a": 2.916, "c": 12.338}, "sites": [["Cr", "2d", "1/3", "2/3", 0.0857], ["Fe", "2d", "1/3", "2/3", 0.4206], ["Ga", "2d", "1/3", "2/3", 0.7412], ["C", "1a", 0, 0, 0], ["C", "1b", 0, 0, 0.5]], "relaxed_in": "r²SCAN", "starting_structure": "a calculated one from the Open Quantum Materials Database"}, "ground_state": {"method": "r²SCAN", "program": "dft", "energy_above_hull_meV_per_atom": 117, "magnetic_order": "antiferromagnetic"}, "notes_on_the_results": {"notes": ["At Cr, Fe, C1 and C2, a coarser mesh of k-points may change the gradient by up to a quarter, or by 0.04 × 10²¹ V/m² where it is small.", "The remaining notes are on the crystal's structure and ground state.", "Against the structure on which the magnetic orders were first compared, the lowest one's relaxation strains the crystal by up to 1.2% and shifts atoms by up to 0.05 Å."]}, "run_times": {"this_property": ["r²SCAN single point with electric field gradients, 4 runs (16 atoms, spin-polarised): from 25 s (578 k-points) to 44 s (1,152 k-points) on 16 vCPUs (AMD EPYC), summing to 2.4 min.", "r²SCAN single point (16 atoms, 578 k-points, spin-polarised): 36 s on 16 vCPUs (AMD EPYC).", "Together these used 48 vCPU-minutes."]}}